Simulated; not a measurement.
{"formula": "Tl2NiO4", "space_group": "Ima2", "property": "relaxed structure and formation energy", "method": {"name": "r²SCAN+U (U = 2.4 eV on Ni)", "program": "our DFT code", "known_error": "On oxides and halides with a U in our tests, it missed measured formation enthalpies by 0.03 eV per atom and volumes by 1% on average. Its competing phases and elements may have used any of our builds. Put on one zero, their energies agreed within 0.13 meV per atom in nine of ten, but about one magnetic run in fifty ended in another state."}, "notes": ["A learned potential took the relaxation's first steps, and DFT finished it. No distortion of lower symmetry was looked for, except any that an order of spins or orbitals brings, so the crystal may be unstable against one.", "The values with spin–orbit coupling rest on a further run, with no atom moved and the spins started along c. All the others leave it out. In our tests on six compounds, our DFT code and VASP differed by 0.01 eV per atom on average in the coupling's effect on the formation energy.", "The hull is built from a list of measured and predicted phases of these elements, in the same method. Most of those were relaxed by a learned potential and then loosely by DFT, which in a few left the potential's cell as it was.", "The energies of the metals with a U, and of O₂, F₂ and Cl₂, each have a shift that is fitted to measured formation enthalpies.", "A label such as Tl1 counts that element's sites, in the structure's order.", "The formation energy is relative to hcp Tl, Ni's fitted energy and O₂'s fitted energy.", "Its gap is called direct or indirect in the zone of the magnetic cell, which is twice as large as the crystal's primitive cell and folds its bands.", "In our tests on oxides of divalent Mn or Ni, the gap in r²SCAN with a U was mostly too narrow, by up to 1.8 eV.", "r²SCAN+U can choose the wrong magnetic order, or give one to a crystal that really has none.", "With a U, an order of the d orbitals can distort a crystal far more than it really does."], "caution": "Some of these results are doubtful; see the notes after them.", "structure": {"cell": {"a": 6.456, "b": 9.203, "c": 6.565}, "sites": [["Tl", "4a", 0, 0, 0], ["Tl", "4b", 0.25, 0.2484, 0.2475], ["Ni", "4b", 0.25, 0.6232, 0.0019], ["O", "4b", 0.25, 0.0053, 0.7559], ["O", "4b", 0.25, 0.5011, 0.7455], ["O", "8c", 0.0025, 0.2484, 0.9947]], "relaxed_in": "r²SCAN+U (U = 2.4 eV on Ni)", "before_relaxation": {"source": "a calculated one from the Open Quantum Materials Database", "space_group": "I4_1/amd", "origin_choice": 2, "cell": {"a": 6.44, "c": 9.387}, "sites": [["Tl", "8c", 0, 0, 0], ["Ni", "4b", 0, 0.25, 0.375], ["O", "16h", 0, 0.0068, 0.2424]]}}, "values": {"formation_energy_eV_per_atom": -0.803, "energy_above_hull_meV_per_atom": 172, "band_gap_eV": 0.1, "gap_is_direct": false, "least_direct_gap_eV": 0.2, "density_g_per_cm3": 9.05, "volume_Å3_per_atom": 13.93, "magnetic_order": "antiferromagnetic", "kind_of_order_is_decided_in_this_method": true, "net_moment_μB_per_formula_unit": 0.0, "formation_energy_with_spin_orbit_eV_per_atom": -0.776, "band_gap_with_spin_orbit_eV": 0.11, "dimensions_of_bonding": 3, "is_polar": true, "nearest_neighbours_Å": {"Ni–O": 2.01, "Tl–O": 2.27}, "neighbours": {"Tl1": "6 O (2 at 2.27, 2 at 2.28 and 2 at 2.29 Å) [TlO₆ octahedron]", "Tl2": "6 O (1 at 2.27, 2 at 2.28 and 3 at 2.30 Å) [TlO₆ octahedron]", "Ni": "4 O (2 at 2.01, 1 at 2.02 and 1 at 2.04 Å) [NiO₄ tetrahedron]", "O1": "1 Ni at 2.04 Å and 3 Tl at 2.27 Å", "O2": "1 Ni at 2.02 Å and 3 Tl (2 at 2.28 and 1 at 2.30 Å)", "O3": "1 Ni at 2.01 Å and 3 Tl (1 at 2.28, 1 at 2.29 and 1 at 2.30 Å)"}, "shortest_distances_of_other_pairs_Å": {"Tl–Tl": 3.23, "Tl–Ni": 3.8, "Ni–Ni": 3.95}, "lowest_mixture_of_other_formulas": [{"formula": "Tl2O3", "space_group": "Ia-3", "share_of_atoms": 0.714, "formation_energy_eV_per_atom": -0.872, "structure_is_from": "the Materials Project"}, {"formula": "NiO", "space_group": "Fm-3m", "share_of_atoms": 0.286, "formation_energy_eV_per_atom": -1.234, "structure_is_from": "the Materials Project"}], "energy_above_that_mixture_meV_per_atom": 172}, "notes_on_the_results": {"notes": ["The crystal's relaxation began in space group I4_1/amd with 14 atoms in the primitive cell, and didn't keep that symmetry.", "Through its 6 O, each Tl shares edges with 6 Tl, and corners with 6 Ni. Through its 4 O, Ni shares corners with 12 Tl.", "Another structure of this formula, one built by analogy with a form of NiGa₂O₄, in space group Imma, lies 133 meV per atom below the crystal. That structure has a formation energy of −0.936 eV per atom and 13.5 Å³ per atom, and is listed with 14 atoms in its primitive cell. On its own mesh of k-points, that structure's gap is zero in r²SCAN+U (a full calculation may find another magnetic order, and a gap that differs by about 1 eV).", "Occupations of the d shells' natural orbitals, out of 1 for each spin, with U = 2.4 eV on Ni: Ni, majority 1.00 × 2, 0.99 × 3 and minority 1.00 × 2, 0.99, 0.11, 0.10.", "The electrons with a U may settle in several states, and this is the lowest that a search found in this cell. The orbitals with a U have less symmetry than the starting structure, and the atoms were free to follow.", "Spin–orbit coupling changes the gap by at most a third, and on average narrows the direct gaps by under a third of the least one, so the bands are taken not to be inverted by it. Its band edges weren't searched for again with spin–orbit coupling, so its gap with that may be too wide."]}, "run_times": {"relaxation_and_ground_state": ["The learned potential PET-OMat, first guess at the structure, which DFT may not use (14 atoms): 9 s on 4 vCPUs (AMD EPYC).", "Our DFT code, r²SCAN+U single point (14 atoms, 75 k-points, spin-polarised): 26 s on 4 vCPUs (Intel Xeon).", "Our DFT code, r²SCAN+U search for the lowest filling of the orbitals, 3 runs (spin-polarised, light settings): from 76 s (28 atoms, 8 k-points) to 6.0 min (14 atoms, 16 k-points) on 4 vCPUs (Intel Xeon), summing to 13 min.", "Our DFT code, r²SCAN+U single point, 8 runs: from 21 s (14 atoms, 48 k-points, spin-polarised) to 56 s (14 atoms, 5×5×5 k-mesh, spin-polarised, light settings) on 4 vCPUs, summing to 4.5 min.", "Our DFT code, r²SCAN+U single point, 8 runs (spin-polarised, light settings): from 17 s to 56 s (both of those: 28 atoms, 64 k-points) on 16 vCPUs, summing to 4.2 min.", "Our DFT code, r²SCAN+U relaxation, 6 runs (spin-polarised): from 44 s (28 atoms, 75 k-points, 7 steps) to 1.9 min (28 atoms, 256 k-points, 2 steps) on 16 vCPUs, summing to 7.7 min.", "Our DFT code, r²SCAN+U single point with band energies, 3 runs (28 atoms, spin-polarised): from 51 s (36 k-points, bands at 14 k-points) to 2.7 min (256 k-points, bands at 21 k-points) on 16 vCPUs, summing to 4.6 min.", "Our DFT code, r²SCAN+U+SOC single point with band energies (28 atoms, 36 k-points, bands at 14 k-points): 69 s on 16 vCPUs (Intel Xeon).", "Together these used 5.9 vCPU-hours."]}}